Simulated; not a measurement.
{"material": "amorphous Si₄₀Al₃₆La₂₄ oxide", "nominal_atomic_percent": {"Al": 13.33, "La": 8.89, "O": 62.96, "Si": 14.81}, "how_its_cells_were_made": "The learned potential PET-MAD-S 1.6 cooled 6 melts of about 99 atoms (starting temperature 3600 to 4300 K) at 79 to 95 K/ps, with its pressure corrected to DFT's, to 45% of their starting temperature, and then to 300 K in a few ps. VASP, in r²SCAN+rVV10 without spin, then relaxed each glass's atoms and volume at 0 K. Springs kept the hot anions from pairing. So fast a quench leaves more disorder than a real glass has, and the composition may really crystallise or unmix.", "cell": "Number 2 of 6. One cell's values scatter about the glass's.", "atoms_in_the_cell": {"Al": 13, "La": 9, "O": 63, "Si": 15}, "structure": {"method": "A learned potential's quench, last relaxed in r²SCAN+rVV10 by our DFT code.", "cubic_cell_side_angstrom": 11.053, "positions_angstrom": {"Al": [[7.49, 9.23, 4.27], [1.53, 8.47, 10.33], [10.63, 8.88, 1.4], [2.36, 8.7, 2.46], [2.22, 2.15, 6.68], [7.05, 1.0, 3.72], [3.07, 5.51, 2.22], [2.87, 6.63, 7.89], [5.23, 0.45, 0.21], [8.69, 0.42, 8.56], [5.94, 6.13, 8.89], [6.5, 9.18, 9.89], [8.37, 5.09, 7.25]], "La": [[7.17, 6.17, 1.43], [5.6, 2.76, 8.37], [3.26, 10.21, 8.36], [2.11, 3.17, 10.12], [4.66, 3.13, 4.12], [4.46, 8.09, 4.69], [8.83, 3.22, 10.18], [10.25, 0.76, 3.02], [8.19, 8.49, 7.26]], "O": [[7.13, 3.97, 0.86], [3.54, 1.55, 5.63], [8.04, 10.67, 3.52], [10.95, 0.23, 5.06], [6.4, 8.43, 0.47], [6.55, 9.07, 5.72], [0.28, 9.64, 9.74], [9.29, 4.1, 3.16], [5.19, 10.35, 9.94], [0.65, 2.52, 3.13], [5.53, 5.97, 10.62], [7.87, 1.96, 8.44], [9.77, 5.94, 7.89], [8.94, 4.09, 5.95], [7.05, 4.57, 4.18], [1.01, 9.5, 6.72], [2.67, 9.86, 10.69], [7.21, 6.16, 6.37], [8.25, 2.1, 4.37], [4.45, 5.91, 8.03], [3.95, 10.01, 6.08], [8.59, 1.9, 1.3], [10.62, 9.04, 3.11], [2.75, 4.04, 3.18], [6.55, 8.37, 3.02], [5.89, 10.72, 1.64], [1.7, 3.34, 5.54], [2.58, 7.95, 9.03], [10.82, 5.41, 1.37], [0.13, 6.68, 10.03], [6.35, 1.74, 10.96], [9.5, 7.7, 0.83], [10.96, 4.1, 9.48], [5.74, 3.8, 6.19], [5.16, 0.66, 7.48], [1.12, 0.88, 10.97], [9.6, 6.61, 3.35], [4.94, 5.82, 4.77], [8.81, 5.58, 10.77], [2.19, 9.03, 4.27], [2.68, 6.98, 2.92], [3.6, 1.09, 0.49], [0.56, 5.05, 3.92], [6.54, 7.78, 8.81], [5.7, 0.73, 4.76], [9.92, 0.94, 9.74], [8.89, 8.43, 4.95], [9.7, 10.69, 7.3], [4.43, 3.6, 10.37], [1.15, 0.89, 7.33], [6.22, 2.12, 2.6], [2.86, 5.24, 0.43], [2.67, 7.5, 6.34], [1.51, 5.54, 8.09], [3.01, 2.55, 8.21], [1.95, 10.51, 2.08], [10.23, 10.48, 0.87], [0.23, 7.52, 5.24], [7.85, 10.03, 9.1], [7.18, 4.79, 8.58], [1.17, 8.21, 1.02], [4.83, 5.05, 1.85], [4.18, 8.85, 2.2]], "Si": [[2.39, 0.03, 0.66], [7.07, 2.41, 1.23], [10.12, 6.35, 0.2], [0.11, 10.91, 6.58], [4.48, 4.92, 0.22], [1.53, 8.42, 5.61], [1.36, 3.63, 4.0], [10.39, 5.25, 2.93], [8.42, 3.68, 4.49], [6.21, 5.2, 5.51], [10.87, 10.97, 10.52], [5.71, 9.13, 1.78], [10.16, 7.91, 4.16], [0.06, 5.55, 8.75], [4.68, 0.39, 5.96]]}}, "density": {"method": "The volume that VASP's r²SCAN+rVV10 gave after the learned potential's quench.", "known_error": "It was 4% from the measured density (root mean square) in 45 oxide glasses and dense films.", "g_per_cm3": 3.73}, "thermal_conductivity": {"method": "Calculated by the harmonic theory of Allen and Feldman, in r²SCAN+rVV10 without spin, by our plane-wave PAW DFT code. That relaxed the cell's atoms again at its volume, to 0.003 eV/Å, and found its force constants by perturbation theory, at 500 eV and Γ. They were interpolated to 4×4×4 wavevectors, with the long-ranged forces of the Born charges. A mode's diffusivity sums its couplings to the others by the heat flux, and we gave that sum's delta function a Gaussian's standard deviation of 1.4 meV, which is four spacings of the lower half of the modes. The modes have Bose–Einstein statistics, and the structure is frozen at every temperature. Anharmonicity, the long free paths of sound waves, any electrons' heat and a film's interfaces are left out.", "known_error": "It usually reads low, and it failed its check on films. For about 55 bulk oxide glasses at room temperature, it gave a median 0.8 of the measured value, and 0.65 to 1.1 for eight in ten. About a quarter of those were measured as diffusivities, which we multiplied by our own heat capacities. For 19 oxide and nitride films the median was 0.8 too, but that range was 0.5 to 1.6, and it predicted the changes between one laboratory's films no better than assuming none. In–Zn and In–Ga–Zn oxides read 0.45 to 0.75, and no oxide of Hf or Zr could be checked. Other temperatures are nearly unchecked, and the cold values can be much lower still, as Si₃N₄'s was at 100 K.", "at_300_k_w_per_m_k": 0.722, "along_x_y_and_z_at_300_k_w_per_m_k": [0.773, 0.655, 0.738], "by_temperature_w_per_m_k": {"100 K": 0.358, "150 K": 0.498, "200 K": 0.597, "250 K": 0.669, "300 K": 0.722, "400 K": 0.793, "500 K": 0.836, "600 K": 0.863}}, "dielectric_response": {"method": "Perturbation theory in r²SCAN+rVV10 by our DFT code, on a shifted 2×2×2 mesh, with the ions' part from the harmonic modes at Γ. One soft mode can dominate that part in a cell.", "known_error": "These weren't themselves checked against measurements. In 356 oxide cells both constants were a median 2% above those of a method in VASP, whose static constant erred by about 25% against measured oxides. That one was 1.6 to 1.8 times too high for five of nine films with much La or Zr, and only 0.4 to 0.6 of the four highest measured constants, those of Nb₂O₅, SrTa₂O₆, LaLuO₃ and a bismuth borate.", "electronic_dielectric_constant": 2.88, "static_dielectric_constant": 9.56, "mean_born_charges_e": {"Al": 2.71, "La": 3.95, "O": -1.87, "Si": 3.13}}, "run_times": ["r²SCAN+rVV10 relaxation, perturbation theory with a field and Allen–Feldman sums in our DFT code (100 atoms): 465 s on 16 vCPUs (AMD EPYC)."]}